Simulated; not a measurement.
{"formula": "La6Sn2C", "space_group": "Fm-3m", "property": "Bader charges", "method": {"name": "r²SCAN, with Bader's analysis of the density", "program": "our DFT code", "known_error": "In our tests on over 100 crystals, our DFT code's and VASP's mean charges of an element differed by 0.01 e in the median, and by about 0.3 e at most, in perchlorates, where our DFT code's match a calculation with all the electrons."}, "notes": ["A Bader charge is not an oxidation state: in a salt it's usually smaller, and in an alloy it also counts how the atoms share the space.", "Our own script averages the atoms' charges, and gives any maximum of the density on a bond between two like atoms of a non-metal or metalloid to those atoms.", "Electrons between the atoms, as in an electride, count as an atom's unless the density has a maximum there.", "The values leave out spin–orbit coupling."], "caution": "The crystal's structure or ground state is in some doubt; see the notes after the results.", "values": {"mean_charges_e": {"La": 0.98, "Sn": -1.95, "C": -1.94}, "mean_basin_volumes_Å3": {"La": 27.4, "Sn": 45.2, "C": 15.5}, "electrons_outside_the_atoms_per_formula_unit": 0.03}, "structure": {"cell": {"a": 10.265}, "sites": [["La", "24e", 0.2459, 0, 0], ["Sn", "8c", 0.25, 0.25, 0.25], ["C", "4a", 0, 0, 0]], "relaxed_in": "r²SCAN", "starting_structure": "a calculated one from the Alexandria database"}, "ground_state": {"method": "r²SCAN", "program": "our DFT code", "energy_above_hull_meV_per_atom": 12, "magnetic_order": "antiferromagnetic"}, "notes_on_the_results": {"notes": ["The density has maxima away from the nuclei, whose 0.03 electrons per formula unit belong to no atom.", "The remaining notes are on the crystal's structure and ground state.", "DFT often gives a metal weak moments that the real one lacks, so this one's may not be real.", "In its magnetic order, a distortion shifts atoms by up to 0.02 Å, which is averaged out in the structure that is given.", "Spin–orbit coupling takes the ground state's density of states at the Fermi level from 0.71 to 1.09 per eV per atom. So large a change may come from a sharp peak, and is then unreliable."]}, "run_times": {"this_property": ["Our DFT code, r²SCAN single point with Bader charges, 2 runs (18 atoms, 256 k-points, spin-polarised): 59 to 95 s each on 16 vCPUs (AMD EPYC)."]}}